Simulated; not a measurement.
{"formula": "ScNi2Cu", "space_group": "I4/mmm", "property": "plasma frequency and Fermi velocity", "method": {"name": "r²SCAN", "program": "The DFT code and BoltzTraP2 26.3.1", "known_error": "In our tests on 28 metals, its plasma frequencies missed the measured ones by 13% in the median and were mostly too high, most of all in the magnets Fe and FeSn, at 1.7 and 2.6 times the measured."}, "notes": ["BoltzTraP2 interpolated the bands from 330 irreducible k-points. The sums over the Fermi surface are at 300 K, without spin–orbit coupling. The plasma frequency is Drude's, unscreened. All electrons are taken to have one mean free path λ, which isn't calculated. Correlations that make electrons heavier are left out."], "values": {"plasma_frequency_eV": 4.44, "rms_fermi_velocity_1e5_m_per_s": 5.5, "resistivity_times_mean_free_path_1e-16_ohm_m2": 14.4, "lowest_plasma_frequency_eV": 3.97, "highest_plasma_frequency_eV": 5.27, "resistivity_times_mean_free_path_along_best_axis_1e-16_ohm_m2": 10.1, "resistivity_times_mean_free_path_along_worst_axis_1e-16_ohm_m2": 18.1}, "structure": {"cell": {"a": 3.853, "c": 6.923}, "sites": [["Sc", "2a", 0, 0, 0], ["Ni", "4d", 0, 0.5, 0.25], ["Cu", "2b", 0, 0, 0.5]], "relaxed_in": "r²SCAN", "starting_structure": "a calculated one from the Alexandria database"}, "ground_state": {"method": "r²SCAN", "program": "dft", "energy_above_hull_meV_per_atom": 82, "magnetic_order": "none"}, "notes_on_the_results": {"notes": ["The plasma frequency is 3.97 eV in the ab plane and 5.27 along c, with a root mean square of 4.44. On their own k-mesh, these sums have 0.32 states per eV and atom at the Fermi level.", "The resistivity times λ is 18.1 × 10⁻¹⁶ Ω m² in the ab plane and 10.1 along c, with a harmonic mean of 14.4."]}, "run_times": {"this_property": ["r²SCAN single point with band energies, 3 runs (4 atoms, 800 k-points): from 11 s (bands at 163 k-points) to 14 s (bands at 330 k-points) on 4 vCPUs (Intel Xeon), summing to 37 s.", "BoltzTraP2, band interpolation and Boltzmann transport, 2 runs (4 atoms, 3 bands): 8 s (163 irreducible k-points) and 8 s (330 irreducible k-points) on 4 vCPUs (Intel Xeon).", "Together these used 3.5 vCPU-minutes."]}}